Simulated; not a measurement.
{"material": "amorphous Al₀.₈Ge₀.₂O₁.₆ on GaN", "family": "amorphous insulators on GaN and silicon carbide", "design": {"channel": "GaN", "host": "Al", "guest": "Ge", "share": 0.2, "nitrogen": 0}, "what": "one cell of amorphous Al₀.₈Ge₀.₂O₁.₆", "formula": "Al36Ge9O72", "method": "Quenched from the melt with the learned potential PET-MAD, which also gave the vibrations, and relaxed with its cell in r²SCAN (our DFT code). The gap with vibrations is from one snapshot, so its difference from the gap at rest is noisy. A gap is at Γ. It passes over one filled level for every 20 anions, and up to as many empty ones that are spread over fewer than ten atoms. Our DFT code is version 0.2.0, and VASP is version 6.6.1, in our patched build r10. PET-MAD gives forces in two ways, as the gradient of its energy and by a quicker direct prediction, which needn't agree with it. This cell was quenched with the gradient, and the glasses in the method's own check against measurements with the direct forces. The optical permittivity is from r²SCAN in VASP.", "check_against_measurements": {"summary": "Barriers for holes were compared with 18 photoemission values from three groups, mostly of simple oxides on GaN. A change of insulator within one group's values was 0.63 eV off, against 1.03 eV for predicting no change, but among the metal oxides alone it was hardly better than predicting no change. Barriers for electrons failed the same check (1.6 eV off, no better than no change), and oxynitrides, the interface's own dipole and the other properties are unchecked.", "properties": {"barrier for holes": {"bar": "missed, with an error in a change of 0.63 eV, where 0.5 was allowed and predicting no change gives 1.03", "least_change_taken_as_resolved": "0.65 eV"}}, "failed": {"barrier for electrons": "an error in a change of 1.63 eV, against a bar of 0.50 and 1.60 for predicting no change"}}, "known_limit": "Against 12 measured cases on GaN and SiC, ten of this method's conduction edges were within about 0.8 eV, as often high as low. MgO's was about 3 eV too low, and that of an oxide of Al and Ti 1.5 eV too high. So a change in the barrier for electrons between insulators was no better than predicting none.", "caveats": ["By our own rule, a cell is partly crystallised if its cations' strongest Bragg peak is over half a perfect crystal's. Glassy ones have 0.15 to 0.4 of it, and some lie between.", "The hybrid's gaps of these glasses can miss those of real films by about 2 eV either way. Silica's is 9.9 eV against a measured 8.9 (Afanas'ev and Stesmans, 2000), and MgO's barriers on GaN are 2.3 eV for holes and 0.1 for electrons, against a measured 1.2 and 2.8 (Supardan and colleagues, 2019)."], "quench_ps": 14.4, "partly_crystallised": false, "density_g_cm3": 3.468, "optical_permittivity_zz": 2.857, "gap_ev": {"r2scan": 3.823, "hse06": 4.969, "dielectric_dependent_pbe0": 6.755, "dielectric_dependent_pbe0_with_vibrations": 6.271}, "cations": {"Al": {"anions_around": 4.667, "median_bond_angstrom": 1.813}, "Ge": {"anions_around": 4.667, "median_bond_angstrom": 1.807}}, "largest_force_left_ev_angstrom": 0.03, "structure_from_learned_potential": {"lattice_angstrom": [[11.069, 0.0, 0.0], [0.0, 11.069, 0.0], [0.0, 0.0, 11.069]], "sites_fractional": [["O", 0.8238, 0.1271, 0.2844], ["O", 0.4587, 0.1221, 0.8036], ["O", 0.574, 0.0483, 0.2558], ["O", 0.2364, 0.5245, 0.9494], ["O", 0.8583, 0.2248, 0.5146], ["O", 0.5506, 0.8632, 0.0699], ["O", 0.8903, 0.8079, 0.747], ["Al", 0.7304, 0.0082, 0.2685], ["O", 0.1612, 0.3003, 0.1786], ["O", 0.1099, 0.9744, 0.5916], ["O", 0.3836, 0.6785, 0.0793], ["O", 0.5265, 0.7752, 0.4403], ["O", 0.3157, 0.0982, 0.415], ["O", 0.3014, 0.9023, 0.7315], ["Al", 0.141, 0.213, 0.9248], ["O", 0.4601, 0.4724, 0.9836], ["Al", 0.538, 0.6096, 0.4083], ["Al", 0.4208, 0.7914, 0.9744], ["O", 0.7169, 0.6314, 0.3683], ["Ge", 0.1022, 0.3301, 0.4371], ["O", 0.2579, 0.8047, 0.9597], ["Al", 0.5943, 0.3308, 0.4135], ["Ge", 0.4878, 0.9402, 0.7795], ["Al", 0.6011, 0.4507, 0.9216], ["Al", 0.3753, 0.7899, 0.3861], ["O", 0.9863, 0.3324, 0.3306], ["Al", 0.1717, 0.0416, 0.4436], ["O", 0.3009, 0.4675, 0.7078], ["O", 0.673, 0.1954, 0.7051], ["Al", 0.3758, 0.1282, 0.9445], ["Al", 0.3481, 0.4313, 0.8666], ["Al", 0.0506, 0.5263, 0.9313], ["O", 0.1447, 0.7396, 0.1841], ["O", 0.4704, 0.2795, 0.3234], ["Ge", 0.8202, 0.7535, 0.3759], ["Ge", 0.4698, 0.96, 0.172], ["Al", 0.5144, 0.1937, 0.1998], ["O", 0.1095, 0.1844, 0.4943], ["O", 0.3725, 0.8734, 0.2501], ["O", 0.6536, 0.9452, 0.8447], ["Al", 0.9802, 0.8233, 0.8848], ["O", 0.3662, 0.6273, 0.3833], ["Al", 0.8095, 0.4757, 0.7942], ["O", 0.7415, 0.979, 0.5945], ["O", 0.0733, 0.481, 0.7795], ["Al", 0.5816, 0.6699, 0.7355], ["O", 0.2598, 0.3707, 0.4132], ["O", 0.3179, 0.4741, 0.187], ["O", 0.7515, 0.7341, 0.0036], ["Al", 0.2008, 0.6784, 0.0374], ["Al", 0.1641, 0.5397, 0.6643], ["Al", 0.9022, 0.0386, 0.0344], ["Al", 0.0286, 0.3448, 0.7072], ["O", 0.5415, 0.4625, 0.4847], ["O", 0.9019, 0.7528, 0.5055], ["O", 0.7157, 0.3439, 0.8917], ["O", 0.4797, 0.6083, 0.6392], ["Al", 0.2065, 0.4219, 0.0822], ["O", 0.4093, 0.9551, 0.9228], ["O", 0.6048, 0.2612, 0.0993], ["Al", 0.0423, 0.0568, 0.7159], ["Al", 0.797, 0.2123, 0.8136], ["O", 0.8805, 0.332, 0.7513], ["O", 0.5002, 0.7706, 0.8337], ["O", 0.2643, 0.8597, 0.4716], ["O", 0.4154, 0.1014, 0.1057], ["Al", 0.8455, 0.2635, 0.3568], ["Al", 0.4489, 0.5445, 0.1288], ["O", 0.0922, 0.9797, 0.3192], ["O", 0.0736, 0.3558, 0.978], ["O", 0.8505, 0.554, 0.6677], ["O", 0.5135, 0.9435, 0.6264], ["O", 0.0901, 0.5419, 0.1003], ["Ge", 0.74, 0.1385, 0.5663], ["O", 0.6843, 0.4915, 0.0698], ["Al", 0.7458, 0.2842, 0.0419], ["O", 0.0066, 0.9178, 0.0769], ["Al", 0.2318, 0.932, 0.8746], ["O", 0.0779, 0.9379, 0.8235], ["O", 0.8638, 0.5711, 0.1888], ["Ge", 0.2082, 0.842, 0.6165], ["O", 0.0925, 0.2051, 0.7667], ["O", 0.3002, 0.2869, 0.9365], ["O", 0.5527, 0.5485, 0.2515], ["Ge", 0.0147, 0.2839, 0.1253], ["O", 0.766, 0.9693, 0.1167], ["Al", 0.8406, 0.7025, 0.6391], ["O", 0.8886, 0.5233, 0.9269], ["O", 0.8831, 0.0823, 0.7381], ["Al", 0.263, 0.5157, 0.3319], ["O", 0.8658, 0.3243, 0.1365], ["Al", 0.6232, 0.8677, 0.537], ["O", 0.111, 0.5489, 0.345], ["O", 0.7272, 0.8861, 0.3738], ["O", 0.9413, 0.7649, 0.2697], ["O", 0.663, 0.5603, 0.8223], ["O", 0.6261, 0.1834, 0.4682], ["O", 0.725, 0.3739, 0.3316], ["Al", 0.3611, 0.2418, 0.4395], ["Al", 0.8051, 0.5924, 0.0396], ["Al", 0.7968, 0.9422, 0.7529], ["Al", 0.0234, 0.6137, 0.2303], ["O", 0.0847, 0.4163, 0.5729], ["Al", 0.5145, 0.2343, 0.7101], ["O", 0.4322, 0.286, 0.581], ["O", 0.0254, 0.1474, 0.0391], ["Ge", 0.0602, 0.8713, 0.2157], ["O", 0.2261, 0.0788, 0.9311], ["O", 0.4972, 0.3805, 0.78], ["O", 0.1608, 0.6955, 0.644], ["Ge", 0.7063, 0.8814, 0.9937], ["Al", 0.4469, 0.4554, 0.628], ["O", 0.8565, 0.9301, 0.9181], ["O", 0.6833, 0.7546, 0.6402], ["Al", 0.7159, 0.5126, 0.2431], ["O", 0.8049, 0.1543, 0.9638], ["O", 0.0564, 0.694, 0.9357]]}, "structure_after_r2scan": {"lattice_angstrom": [[11.404, 0.3, -0.051], [0.3, 10.817, 0.038], [-0.051, 0.038, 10.787]], "sites_fractional": [["O", 0.8338, 0.1216, 0.258], ["O", 0.471, 0.1302, 0.8161], ["O", 0.5703, 0.0494, 0.2558], ["O", 0.2321, 0.5268, 0.9612], ["O", 0.8702, 0.2071, 0.5064], ["O", 0.5473, 0.8626, 0.0665], ["O", 0.8925, 0.803, 0.7598], ["Al", 0.7236, 0.0189, 0.28], ["O", 0.1698, 0.2893, 0.1891], ["O", 0.0914, 0.9746, 0.576], ["O", 0.3757, 0.6889, 0.0851], ["O", 0.5219, 0.7845, 0.438], ["O", 0.3238, 0.0921, 0.4151], ["O", 0.2818, 0.9023, 0.7155], ["Al", 0.0966, 0.185, 0.9234], ["O", 0.4663, 0.5008, 0.9795], ["Al", 0.5338, 0.6114, 0.4301], ["Al", 0.4155, 0.7952, 0.9701], ["O", 0.7181, 0.6325, 0.3809], ["Ge", 0.113, 0.346, 0.4152], ["O", 0.2544, 0.8098, 0.9496], ["Al", 0.6021, 0.3196, 0.4071], ["Ge", 0.4994, 0.9497, 0.7862], ["Al", 0.6011, 0.4613, 0.9176], ["Al", 0.3739, 0.7973, 0.3846], ["O", 0.9838, 0.3351, 0.3168], ["Al", 0.18, 0.0421, 0.4294], ["O", 0.3083, 0.4806, 0.7089], ["O", 0.6774, 0.2041, 0.6993], ["Al", 0.3696, 0.1407, 0.9455], ["Al", 0.3557, 0.4442, 0.8721], ["Al", 0.0514, 0.519, 0.9367], ["O", 0.1416, 0.7147, 0.1846], ["O", 0.4745, 0.2763, 0.3259], ["Ge", 0.8209, 0.7494, 0.3799], ["Ge", 0.4703, 0.9606, 0.1738], ["Al", 0.5108, 0.1983, 0.1914], ["O", 0.1175, 0.1922, 0.4664], ["O", 0.3677, 0.881, 0.2448], ["O", 0.6517, 0.9439, 0.8501], ["Al", 0.9811, 0.8321, 0.9071], ["O", 0.3646, 0.6305, 0.3862], ["Al", 0.8077, 0.4765, 0.794], ["O", 0.7382, 0.9731, 0.6037], ["O", 0.0768, 0.4776, 0.7791], ["Al", 0.5813, 0.675, 0.7247], ["O", 0.274, 0.3744, 0.423], ["O", 0.3233, 0.4706, 0.1853], ["O", 0.7471, 0.7266, 0.007], ["Al", 0.2093, 0.6827, 0.0316], ["Al", 0.1628, 0.5338, 0.6604], ["Al", 0.8868, 0.0466, 0.0632], ["Al", 0.0212, 0.3484, 0.6992], ["O", 0.5496, 0.4501, 0.4874], ["O", 0.9033, 0.7535, 0.5111], ["O", 0.7162, 0.3519, 0.8883], ["O", 0.4887, 0.6141, 0.6157], ["Al", 0.2275, 0.3913, 0.0751], ["O", 0.3989, 0.9586, 0.9136], ["O", 0.6045, 0.267, 0.0996], ["Al", 0.0264, 0.0522, 0.7038], ["Al", 0.7946, 0.2159, 0.818], ["O", 0.8812, 0.3293, 0.7535], ["O", 0.4983, 0.7719, 0.8284], ["O", 0.2536, 0.8635, 0.461], ["O", 0.4144, 0.1059, 0.1042], ["Al", 0.8543, 0.2565, 0.346], ["Al", 0.4472, 0.552, 0.137], ["O", 0.0986, 0.9783, 0.3043], ["O", 0.0923, 0.3397, 0.9709], ["O", 0.853, 0.5477, 0.6627], ["O", 0.513, 0.9531, 0.6283], ["O", 0.0616, 0.4966, 0.1107], ["Ge", 0.7546, 0.1317, 0.5692], ["O", 0.6887, 0.4875, 0.073], ["Al", 0.7426, 0.2993, 0.0491], ["O", 0.9978, 0.9078, 0.0772], ["Al", 0.2281, 0.9417, 0.8616], ["O", 0.0696, 0.9487, 0.8309], ["O", 0.857, 0.573, 0.2017], ["Ge", 0.1916, 0.8399, 0.6057], ["O", 0.0756, 0.1966, 0.7564], ["O", 0.331, 0.3057, 0.9617], ["O", 0.553, 0.5565, 0.2588], ["Ge", 0.0214, 0.3095, 0.1349], ["O", 0.7578, 0.9601, 0.1303], ["Al", 0.8428, 0.7021, 0.6459], ["O", 0.8917, 0.5221, 0.9255], ["O", 0.8723, 0.0812, 0.7349], ["Al", 0.2717, 0.5153, 0.3333], ["O", 0.87, 0.336, 0.1246], ["Al", 0.6221, 0.874, 0.5335], ["O", 0.116, 0.5243, 0.3481], ["O", 0.7251, 0.8885, 0.3817], ["O", 0.9471, 0.7571, 0.2773], ["O", 0.664, 0.5664, 0.8154], ["O", 0.6514, 0.1645, 0.4489], ["O", 0.7286, 0.368, 0.3298], ["Al", 0.3682, 0.2361, 0.4425], ["Al", 0.8082, 0.5832, 0.0452], ["Al", 0.7951, 0.939, 0.7637], ["Al", 0.018, 0.5969, 0.2329], ["O", 0.0871, 0.4158, 0.5668], ["Al", 0.524, 0.2377, 0.7163], ["O", 0.4399, 0.28, 0.5845], ["O", 0.0111, 0.1471, 0.0538], ["Ge", 0.0602, 0.8578, 0.2175], ["O", 0.2256, 0.094, 0.9233], ["O", 0.5023, 0.3901, 0.781], ["O", 0.1508, 0.6906, 0.6272], ["Ge", 0.7049, 0.879, 0.0025], ["Al", 0.4496, 0.4562, 0.6244], ["O", 0.8473, 0.9337, 0.9291], ["O", 0.6852, 0.754, 0.6371], ["Al", 0.7124, 0.5181, 0.2529], ["O", 0.7957, 0.1578, 0.9721], ["O", 0.0586, 0.6903, 0.9491]]}, "run_times": ["r²SCAN and HSE06 on the channel's crystal in our DFT code (4 atoms): 11 s on 16 vCPUs (Intel Xeon).", "melt and quench of the insulator on the channel with PET-MAD, 10 runs (307 atoms): 769 to 2,313 s each on 16 vCPUs (AMD EPYC, Intel Xeon).", "r²SCAN relaxation of the stack in our DFT code, 10 runs (397 atoms): 311 to 1,126 s each on 16 vCPUs (AMD EPYC, Intel Xeon).", "melt, quench and vibrations of the glass with PET-MAD, on its energy's gradient, 6 runs (117 atoms): 3,536 to 3,741 s each on 4 vCPUs (AMD EPYC).", "r²SCAN relaxation of the glass in our DFT code, 6 runs (117 atoms): 115 to 601 s each on 16 vCPUs (AMD EPYC, Intel Xeon).", "levels of the glass in our DFT code, once with HSE06 and twice with dielectric-dependent PBE0, 6 runs (117 atoms): 158 to 299 s each on 16 vCPUs (AMD EPYC, Intel Xeon)."]}